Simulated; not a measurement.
{"material": "amorphous SiO₂/largely crystalline HfO₂ with an oxide layer of 75% Tc and 25% Te", "family": "dipole layers between amorphous silica and largely crystalline hafnia", "design": {"dopant": "Te", "codopant": "Tc", "share": 75}, "added_cations_1e14_per_cm2": {"Tc": 5.44, "Te": 1.81}, "method": "Learned potentials made this structure. NEP89 quenched the two films, and PET-MAD relaxed them, and then, with every mass set to 25 u, melted the middle of the stack at 5000 K, held it at 3200 K for 4.5 ps, cooled it to 1400 K in 9 ps and then to 100 K, and relaxed it. r²SCAN at 500 eV (PAW, Γ point, dipole correction) then relaxed it for up to 12 steps, towards 0.12 eV/Å. Atoms tagged 0 stayed where the potentials put them, and those tagged 2 moved as one body. The undoped stacks' and crystalline oxides' values were calculated beforehand in the DFT code, with the same PAW files. A threshold shift is the vacuum step of a blank, which is the same stack with a layer of HfO₂, less this stack's. In trials with Tc alone, no chain of bonds joined the silica to the hafnia in 8 of 11 cells. The shift of such a cell is that of two separate faces with the oxide between them, and not of a bonded gate stack.", "check_against_measurements": "This method missed its check: for six elements, differences between mean shifts were 0.32 V off, where 0.25 was allowed and predicting no change gives 0.44. That supports a large change's direction, and not its size. The other quantities are unchecked. No measured shift was compared for Tc. No measured shift was compared for Te.", "limits": "There is no silicon channel, gate metal or fixed charge, and the layer was put at the interface by hand. The potentials have no explicit long-range electrostatics. PET-MAD's energies favour large dipoles more than r²SCAN's do, so it probably exaggerates differences between layers. The slab's free faces can set its gap. The melt's height is fixed by an assumed volume for each oxide, which the added thickness mostly repeats.", "note": "This is one small glass. Its step scatters from glass to glass by 0.6 to 1.2 V, depending on the layer, so only the mean of many is a prediction. A state's shares are as the DFT code divides it among the atoms, and another division would give other shares.", "zero_of_the_shifts": "The blank only adds HfO₂ to HfO₂, which should shift nothing, yet its vacuum step lies 0.26 ± 0.05 V from that of the stack with no layer, for an unknown cause. So the zero of these shifts is unsure by about that much, and those from the blank were mostly more negative than the measured ones.", "r2SCAN": {"vacuum_step_hafnia_less_silica_eV": 0.669, "slab_gap_eV": 0.28, "highest_filled_state_shares": {"O": 0.95, "Si": 0.0, "Hf": 0.04, "Tc": 0.0, "Te": 0.01}, "lowest_empty_state_shares": {"O": 0.44, "Si": 0.0, "Hf": 0.03, "Tc": 0.52, "Te": 0.0}, "threshold_shift_V": -2.253, "largest_force_left_eV_per_angstrom": 0.232, "dopants": {"Tc": {"effective_coordination_number": 3.94, "oxygen_bond_angstrom": 1.724, "share_of_its_oxygens_on_Si": 0.08, "share_of_its_oxygens_on_Hf": 0.4}, "Te": {"effective_coordination_number": 2.97, "oxygen_bond_angstrom": 1.893, "share_of_its_oxygens_on_Si": 0.0, "share_of_its_oxygens_on_Hf": 1.0}}, "Si_O_Si_bridges": 47, "oxygens_on_one_Si": 2, "O_O_bonds": 0}, "structure_from_the_learned_potentials": {"cell_angstrom": [10.5, 10.5, 32.0], "elements": "O O Si O O O O Si O O O Si O O O Si O Si Si O O O O O O O Si O Si Si O O O Si O O Si O Si O Si O O O O Si O O Si O Si O O O O Si O O Si O O Si Si O O Si Si O Si Si O O O Hf O Hf O Hf Hf Hf Hf Hf O O O O O Hf O O O O O O O Hf O Hf O Hf O Hf O O Hf O Hf O Hf O O O Hf O O O O Hf O O O O O Hf O Hf Hf O O O Hf O Hf O O O O Hf O Hf O O O O Tc O O O Te O O O Tc O O Tc O O O O Tc O Tc O O O O O O O Tc O O Te O O O", "tags": "011101100111100111110100110110010101000001100110000011000111101100001101111222121222221211121211222122211122121111222122121211211211111122222121111111111111111111111111111111111", "positions_angstrom": [[8.967, 6.445, 8.366], [9.914, 0.101, 13.084], [1.338, 3.411, 12.133], [4.968, 6.732, 9.997], [9.405, 0.626, 8.252], [8.664, 6.252, 12.607], [9.162, 4.856, 10.437], [9.169, 3.607, 6.497], [5.308, 5.463, 5.538], [5.879, 2.269, 10.919], [7.905, 8.958, 12.569], [7.669, 7.423, 12.043], [3.874, 8.225, 11.93], [7.286, 8.563, 8.129], [1.901, 3.538, 7.778], [0.68, 0.388, 12.088], [8.457, 0.328, 10.683], [2.043, 4.344, 9.174], [9.621, 10.4, 9.657], [2.843, 9.481, 9.89], [4.008, 9.13, 7.618], [3.632, 4.69, 9.312], [6.119, 5.39, 7.97], [0.86, 5.498, 9.039], [3.885, 0.52, 11.676], [7.17, 1.17, 12.836], [3.455, 10.267, 8.614], [1.111, 1.866, 12.492], [3.12, 9.575, 11.489], [6.698, 5.622, 6.419], [3.082, 10.198, 5.456], [0.426, 0.351, 10.488], [2.336, 0.606, 7.79], [7.462, 10.362, 11.856], [7.866, 4.524, 6.072], [1.772, 9.731, 12.369], [9.377, 0.523, 6.625], [7.292, 7.122, 6.063], [1.704, 3.716, 6.176], [3.676, 7.601, 5.323], [1.979, 0.696, 6.195], [1.872, 3.031, 16.464], [6.157, 7.037, 12.411], [3.804, 6.419, 7.502], [4.608, 0.813, 9.136], [4.076, 4.353, 13.288], [7.832, 3.697, 12.327], [8.884, 2.026, 6.172], [8.414, 7.812, 9.04], [9.402, 3.874, 8.082], [4.685, 5.792, 8.694], [0.396, 0.261, 6.047], [1.664, 3.546, 10.544], [2.611, 3.757, 13.062], [2.661, 4.949, 5.613], [9.754, 5.168, 8.987], [0.123, 4.007, 5.814], [0.005, 4.263, 12.557], [6.598, 2.652, 12.346], [1.057, 5.736, 16.283], [7.752, 7.433, 10.443], [7.172, 8.71, 6.495], [9.042, 4.758, 12.031], [6.102, 10.094, 11.009], [8.358, 9.813, 6.126], [4.127, 9.036, 6.002], [3.829, 6.07, 5.92], [2.122, 2.226, 5.619], [4.765, 6.917, 11.604], [5.126, 0.851, 10.664], [5.762, 9.239, 5.829], [9.656, 8.808, 9.352], [4.454, 2.416, 19.274], [4.14, 0.583, 19.851], [0.024, 7.246, 19.112], [3.956, 9.485, 25.143], [0.454, 5.604, 26.622], [2.203, 1.649, 26.246], [9.148, 8.899, 19.661], [7.451, 4.241, 25.153], [9.315, 5.799, 18.947], [2.204, 6.901, 26.251], [9.194, 5.652, 24.671], [7.456, 8.049, 26.677], [9.191, 0.401, 24.659], [0.453, 8.047, 26.673], [8.562, 6.236, 17.045], [0.453, 4.238, 25.148], [7.708, 6.974, 19.446], [3.965, 9.694, 23.055], [1.907, 4.263, 21.176], [5.706, 8.371, 24.862], [5.421, 8.45, 20.425], [2.202, 5.65, 24.667], [10.478, 4.146, 18.338], [5.59, 8.581, 22.394], [7.451, 2.796, 26.675], [7.453, 9.487, 25.143], [9.2, 3.125, 24.859], [9.13, 6.267, 22.57], [9.202, 8.371, 24.859], [0.452, 9.486, 25.144], [7.448, 0.354, 26.617], [0.057, 4.287, 23.03], [5.711, 6.863, 19.316], [0.558, 9.706, 23.015], [9.199, 1.651, 26.245], [5.702, 3.125, 24.861], [3.853, 3.594, 20.764], [5.705, 5.653, 24.669], [7.335, 9.557, 23.068], [5.642, 10.402, 18.19], [2.381, 6.157, 22.415], [8.508, 0.095, 20.605], [3.955, 0.351, 26.616], [2.205, 3.122, 24.856], [0.454, 2.794, 26.668], [9.144, 10.145, 22.462], [5.7, 0.402, 24.657], [3.954, 8.046, 26.673], [7.569, 4.628, 23.071], [2.204, 8.372, 24.859], [3.903, 4.452, 22.82], [5.705, 6.9, 26.255], [4.142, 4.772, 14.898], [5.796, 5.385, 22.568], [5.701, 1.647, 26.246], [2.404, 7.051, 20.662], [9.185, 8.256, 21.613], [0.445, 0.354, 26.616], [2.263, 0.254, 22.502], [3.22, 9.994, 18.288], [1.927, 8.458, 19.374], [8.09, 10.462, 15.306], [2.847, 4.447, 18.674], [0.759, 1.682, 22.275], [7.45, 5.604, 26.633], [9.202, 6.902, 26.255], [3.95, 2.794, 26.675], [3.954, 4.238, 25.15], [2.2, 0.399, 24.663], [5.882, 3.054, 21.666], [3.953, 5.604, 26.625], [0.396, 9.685, 19.602], [1.59, 3.431, 18.068], [5.47, 5.306, 17.532], [2.225, 7.522, 14.562], [5.36, 3.34, 13.17], [0.212, 3.302, 21.472], [3.962, 7.669, 18.321], [0.559, 6.762, 22.795], [5.901, 0.492, 20.964], [1.118, 7.36, 15.82], [10.023, 7.93, 15.318], [8.198, 1.806, 22.422], [5.66, 4.68, 15.943], [8.657, 9.037, 17.66], [4.118, 5.592, 12.266], [2.713, 9.856, 20.731], [4.317, 7.009, 22.73], [9.49, 0.755, 14.781], [1.645, 8.292, 17.18], [4.679, 9.163, 17.428], [9.316, 5.231, 20.865], [1.656, 2.007, 18.994], [6.166, 7.899, 17.387], [4.411, 9.371, 15.799], [7.669, 2.532, 19.736], [0.242, 0.408, 15.838], [9.24, 2.415, 14.785], [7.05, 1.847, 21.136], [6.248, 3.121, 16.051], [6.968, 7.009, 22.378], [8.007, 7.89, 16.358], [5.165, 5.304, 20.499], [6.774, 5.61, 15.092], [3.412, 1.719, 21.494]]}, "structure_after_r2SCAN": {"cell_angstrom": [10.5, 10.5, 32.0], "elements": "O O Si O O O O Si O O O Si O O O Si O Si Si O O O O O O O Si O Si Si O O O Si O O Si O Si O Si O O O O Si O O Si O Si O O O O Si O O Si O O Si Si O O Si Si O Si Si O O O Hf O Hf O Hf Hf Hf Hf Hf O O O O O Hf O O O O O O O Hf O Hf O Hf O Hf O O Hf O Hf O Hf O O O Hf O O O O Hf O O O O O Hf O Hf Hf O O O Hf O Hf O O O O Hf O Hf O O O O Tc O O O Te O O O Tc O O Tc O O O O Tc O Tc O O O O O O O Tc O O Te O O O", "tags": "011101100111100111110100110110010101000001100110000011000111101100001101111222121222221211121211222122211122121111222122121211211211111122222121111111111111111111111111111111111", "positions_angstrom": [[8.967, 6.445, 8.366], [9.923, 0.12, 13.089], [1.356, 3.417, 12.144], [4.982, 6.749, 9.973], [9.405, 0.626, 8.252], [8.654, 6.227, 12.606], [9.17, 4.852, 10.436], [9.169, 3.607, 6.497], [5.308, 5.463, 5.538], [5.909, 2.236, 10.899], [7.943, 8.946, 12.543], [7.68, 7.412, 12.036], [3.864, 8.202, 11.899], [7.286, 8.563, 8.129], [1.901, 3.538, 7.778], [0.696, 0.396, 12.099], [8.444, 0.332, 10.668], [2.041, 4.343, 9.179], [9.62, 10.405, 9.663], [2.833, 9.488, 9.885], [4.008, 9.13, 7.618], [3.629, 4.695, 9.304], [6.119, 5.39, 7.97], [0.86, 5.498, 9.039], [3.905, 0.497, 11.674], [7.18, 1.145, 12.835], [3.455, 10.267, 8.614], [1.156, 1.867, 12.485], [3.121, 9.564, 11.487], [6.698, 5.622, 6.419], [3.082, 10.198, 5.456], [0.418, 0.357, 10.499], [2.336, 0.606, 7.79], [7.466, 10.344, 11.848], [7.866, 4.524, 6.072], [1.779, 9.73, 12.369], [9.377, 0.523, 6.625], [7.292, 7.122, 6.063], [1.704, 3.716, 6.176], [3.676, 7.601, 5.323], [1.979, 0.696, 6.195], [1.918, 2.493, 15.884], [6.162, 7.065, 12.405], [3.804, 6.419, 7.502], [4.608, 0.813, 9.136], [4.108, 4.358, 13.267], [7.84, 3.667, 12.292], [8.884, 2.026, 6.172], [8.414, 7.812, 9.04], [9.402, 3.874, 8.082], [4.685, 5.792, 8.694], [0.396, 0.261, 6.047], [1.671, 3.55, 10.549], [2.626, 3.799, 13.06], [2.661, 4.949, 5.613], [9.754, 5.168, 8.987], [0.123, 4.007, 5.814], [0.004, 4.244, 12.558], [6.61, 2.621, 12.33], [1.213, 5.367, 15.902], [7.756, 7.415, 10.436], [7.172, 8.71, 6.495], [9.046, 4.738, 12.03], [6.109, 10.065, 10.999], [8.358, 9.813, 6.126], [4.127, 9.036, 6.002], [3.829, 6.07, 5.92], [2.122, 2.226, 5.619], [4.782, 6.915, 11.586], [5.138, 0.828, 10.66], [5.762, 9.239, 5.829], [9.652, 8.811, 9.355], [4.888, 2.064, 18.98], [4.681, 0.236, 19.569], [0.535, 6.837, 18.764], [4.563, 9.099, 24.856], [1.062, 5.217, 26.336], [2.81, 1.262, 25.959], [9.636, 8.496, 19.38], [8.058, 3.855, 24.866], [9.809, 5.392, 18.664], [2.811, 6.514, 25.964], [9.801, 5.265, 24.384], [8.063, 7.662, 26.391], [9.799, 0.014, 24.373], [1.061, 7.66, 26.387], [8.951, 5.83, 16.773], [1.061, 3.851, 24.861], [8.216, 6.578, 19.2], [4.544, 9.284, 22.749], [2.577, 3.856, 20.781], [6.314, 7.984, 24.575], [5.996, 8.108, 20.183], [2.81, 5.264, 24.381], [10.81, 3.699, 17.99], [6.178, 8.192, 22.163], [8.058, 2.41, 26.388], [8.06, 9.1, 24.856], [9.807, 2.738, 24.572], [9.725, 5.913, 22.298], [9.81, 7.984, 24.572], [1.06, 9.1, 24.858], [8.055, -0.032, 26.33], [0.795, 3.881, 22.701], [6.224, 6.503, 19.115], [1.141, 9.325, 22.717], [9.806, 1.264, 25.958], [6.309, 2.738, 24.575], [4.5, 3.148, 20.618], [6.312, 5.266, 24.382], [7.928, 9.199, 22.774], [6.196, 9.939, 17.835], [2.952, 5.761, 22.168], [9.025, -0.291, 20.311], [4.562, -0.035, 26.329], [2.812, 2.735, 24.569], [1.061, 2.408, 26.382], [9.724, 9.788, 22.187], [6.308, 0.015, 24.371], [4.561, 7.659, 26.386], [8.189, 4.244, 22.765], [2.811, 7.985, 24.572], [4.527, 4.02, 22.577], [6.312, 6.514, 25.969], [4.276, 4.802, 14.86], [6.418, 5.006, 22.31], [6.309, 1.26, 25.959], [2.891, 6.68, 20.412], [9.761, 7.888, 21.325], [1.053, -0.033, 26.329], [2.848, -0.189, 22.216], [3.683, 9.732, 17.854], [2.388, 8.013, 19.081], [8.073, 10.255, 15.26], [3.158, 4.087, 17.768], [1.417, 1.289, 21.878], [8.058, 5.218, 26.346], [9.81, 6.515, 25.968], [4.558, 2.407, 26.388], [4.561, 3.851, 24.863], [2.808, 0.012, 24.376], [6.574, 2.644, 21.316], [4.561, 5.217, 26.338], [0.888, 9.278, 19.275], [1.886, 3.002, 17.489], [5.8, 4.869, 17.46], [2.494, 7.058, 14.159], [5.358, 3.293, 13.142], [0.87, 2.917, 21.132], [4.419, 7.354, 18.141], [1.148, 6.392, 22.548], [6.504, 0.148, 20.549], [1.46, 6.986, 15.487], [10.432, 7.711, 15.064], [8.899, 1.452, 22.042], [5.724, 4.228, 15.877], [9.031, 8.624, 17.397], [4.192, 5.542, 12.187], [3.251, 9.482, 20.363], [4.89, 6.604, 22.438], [9.45, 0.621, 14.827], [2.168, 7.824, 16.837], [5.074, 8.81, 17.175], [9.931, 4.893, 20.584], [2.147, 1.669, 18.51], [6.575, 7.417, 17.139], [4.978, 8.864, 15.498], [8.35, 2.152, 19.362], [0.185, 0.229, 15.88], [9.138, 2.264, 14.951], [7.737, 1.436, 20.751], [5.822, 2.563, 15.96], [7.56, 6.634, 22.105], [8.329, 7.461, 16.145], [5.722, 4.902, 20.255], [7.07, 4.8, 15.062], [4.084, 1.265, 21.267]]}, "run_times": ["melt and quench of 2 cells with the learned potential PET-MAD, 64 runs (177 atoms): 2,347 to 5,969 s each on 4 vCPUs (AMD EPYC, Intel Xeon).", "r²SCAN relaxation, 125 runs (177 atoms): 145 to 1,381 s each on 16 vCPUs (AMD EPYC, Intel Xeon).", "HSE06 single point, 3 runs (177 atoms): 746 to 1,164 s each on 16 vCPUs (AMD EPYC)."]}